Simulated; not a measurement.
{"formula": "K3LaTb2Se6", "space_group": "C2/m", "property": "band gap", "method": {"name": "HSE06, without phonons or spin–orbit coupling", "program": "our DFT code", "known_error": "In our tests on six semiconductors with 4f electrons in the core, HSE06's gap was narrower than the measured one, mostly an edge of absorption, by 0.35 eV on average and by up to 0.6."}, "notes": ["HSE06's band edges were sought on its k-mesh, at points where the ground state's bands lie at or near their edges, and where its own levels pointed to a narrower gap. So a place that symmetry doesn't fix is usually taken from those bands, and is only rough.", "Real 4f levels can lie within the gap, and absorb light below it.", "Coordinates of k are in the reciprocal axes of the conventional cell.", "The remaining notes are on the crystal's structure and ground state.", "Tb is calculated as trivalent, with its 4f electrons held in the core, so their moment and levels are left out. Its PAW file is pslibrary's, regenerated with an added f projector that was set by agreement with VASP."], "values": {"band_gap_eV": 2.8, "gap_type": "indirect", "valence_top_at": "Γ", "conduction_bottom_at": "zone-boundary point k = (0, 1, 0)", "least_direct_gap_eV": 3.21, "least_direct_gap_at": "near k = (0, 0.84, 0)"}, "structure": {"cell": {"a": 7.381, "b": 12.789, "c": 7.945, "beta": 108.07}, "sites": [["K", "2a", 0, 0, 0], ["K", "4g", 0, 0.3354, 0], ["La", "2d", 0, 0.5, 0.5], ["Tb", "4h", 0, 0.167, 0.5], ["Se", "4i", 0.2255, 0, 0.7104], ["Se", "8j", 0.2426, 0.3278, 0.7109]], "relaxed_in": "r²SCAN+rVV10", "starting_structure": "a calculated one from the Alexandria database"}, "ground_state": {"method": "r²SCAN+rVV10", "program": "our DFT code", "energy_above_hull_meV_per_atom": 5, "band_gap_eV": 2.35, "magnetic_order_without_4f_moments": "none"}, "run_times": {"this_property": ["Our DFT code, HSE06 single point with band energies (12 atoms, 3×3×3 k-mesh, bands at 7 k-points): 3.0 min on 16 vCPUs (Intel Xeon)."]}}